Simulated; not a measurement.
{"material": "amorphous B₆₈Ge₁₆Si₁₆ oxide", "nominal_atomic_percent": {"B": 25.56, "Ge": 6.02, "O": 62.41, "Si": 6.02}, "how_its_cells_were_made": "The learned potential PET-MAD-S 1.6 cooled 6 melts of about 100 atoms (starting temperature 3100 to 4000 K) at 85 to 110 K/ps, with its pressure corrected to DFT's, to 45% of their starting temperature, and then to 300 K in a few ps. VASP, in r²SCAN+rVV10 without spin, then relaxed each glass's atoms and volume at 0 K. Springs kept the hot anions from pairing. So fast a quench leaves more disorder than a real glass has, and the composition may really crystallise or unmix.", "cell": "Number 5 of 6. One cell's values scatter about the glass's.", "atoms_in_the_cell": {"B": 24, "Ge": 6, "O": 60, "Si": 6}, "structure": {"method": "A learned potential's quench, last relaxed in r²SCAN+rVV10 by our DFT code.", "cubic_cell_side_angstrom": 10.755, "positions_angstrom": {"B": [[0.32, 7.72, 8.25], [5.16, 0.03, 8.47], [6.71, 5.13, 8.88], [1.68, 10.05, 2.13], [9.31, 2.41, 4.19], [7.03, 8.91, 1.16], [6.98, 2.77, 3.74], [5.29, 9.09, 2.56], [2.35, 2.99, 6.19], [5.01, 6.66, 5.33], [0.93, 8.2, 3.45], [3.6, 8.47, 6.67], [0.32, 9.69, 6.79], [10.11, 1.06, 0.78], [8.82, 10.31, 2.18], [3.08, 8.22, 2.49], [5.02, 10.51, 0.22], [8.87, 2.57, 7.81], [3.39, 7.05, 8.72], [0.46, 3.9, 4.7], [9.84, 3.02, 10.09], [2.82, 3.48, 10.43], [9.81, 5.4, 0.2], [6.06, 4.57, 5.16]], "Ge": [[4.22, 4.23, 8.26], [9.39, 10.39, 4.89], [3.55, 0.59, 6.43], [10.09, 10.04, 9.27], [7.73, 10.72, 7.48], [1.37, 5.91, 9.89]], "O": [[6.02, 10.44, 7.45], [6.54, 1.53, 3.36], [1.72, 0.64, 1.91], [2.76, 6.98, 9.96], [8.36, 9.75, 6.17], [0.68, 6.4, 8.35], [8.49, 6.64, 3.68], [8.29, 3.18, 3.66], [4.4, 7.98, 2.59], [2.6, 2.82, 0.85], [10.17, 2.4, 0.5], [1.84, 4.23, 9.82], [0.24, 6.06, 0.45], [9.54, 0.7, 1.97], [4.05, 0.64, 0.54], [6.42, 5.41, 10.18], [6.09, 7.14, 4.63], [9.76, 4.38, 10.03], [8.69, 5.83, 0.79], [5.02, 10.11, 3.46], [0.25, 10.11, 5.48], [8.91, 1.28, 4.82], [5.54, 10.44, 9.73], [10.62, 0.1, 10.69], [3.9, 5.93, 8.13], [2.19, 1.63, 6.04], [3.91, 1.72, 2.92], [10.69, 5.08, 4.26], [4.81, 1.13, 5.35], [9.48, 2.25, 9.01], [2.72, 9.28, 1.68], [9.35, 6.24, 6.15], [6.71, 8.49, 2.61], [3.41, 3.38, 7.0], [3.45, 8.25, 8.04], [7.24, 4.81, 5.77], [4.11, 7.52, 5.85], [5.97, 4.22, 8.16], [0.71, 9.45, 2.89], [10.73, 7.68, 4.26], [7.78, 5.71, 8.24], [3.16, 9.66, 6.13], [3.99, 0.64, 8.14], [0.52, 8.36, 7.05], [10.57, 8.35, 9.36], [7.97, 1.7, 7.29], [5.99, 3.62, 4.2], [4.93, 5.3, 5.47], [8.1, 9.81, 1.14], [5.62, 9.64, 1.14], [1.55, 3.9, 5.55], [8.38, 10.16, 9.0], [2.12, 7.56, 3.22], [10.63, 2.75, 4.28], [6.52, 5.99, 2.1], [8.82, 9.69, 3.4], [4.02, 3.39, 9.79], [0.13, 10.62, 7.79], [9.16, 3.75, 7.17], [7.06, 7.83, 0.28]], "Si": [[7.15, 6.26, 0.61], [5.07, 0.93, 3.77], [8.39, 5.14, 6.84], [3.09, 1.46, 1.56], [6.97, 6.99, 3.31], [9.82, 6.39, 4.59]]}}, "density": {"method": "The volume that VASP's r²SCAN+rVV10 gave after the learned potential's quench.", "known_error": "It was 4% from the measured density (root mean square) in 45 oxide glasses and dense films.", "g_per_cm3": 2.43}, "thermal_conductivity": {"method": "Calculated by the harmonic theory of Allen and Feldman, in r²SCAN+rVV10 without spin, by our plane-wave PAW DFT code. That relaxed the cell's atoms again at its volume, to 0.003 eV/Å, and found its force constants by perturbation theory, at 500 eV and Γ. They were interpolated to 4×4×4 wavevectors, with the long-ranged forces of the Born charges. A mode's diffusivity sums its couplings to the others by the heat flux, and we gave that sum's delta function a Gaussian's standard deviation of 1.9 meV, which is four spacings of the lower half of the modes. The modes have Bose–Einstein statistics, and the structure is frozen at every temperature. Anharmonicity, the long free paths of sound waves, any electrons' heat and a film's interfaces are left out.", "known_error": "It usually reads low, and it failed its check on films. For about 55 bulk oxide glasses at room temperature, it gave a median 0.8 of the measured value, and 0.65 to 1.1 for eight in ten. About a quarter of those were measured as diffusivities, which we multiplied by our own heat capacities. For 19 oxide and nitride films the median was 0.8 too, but that range was 0.5 to 1.6, and it predicted the changes between one laboratory's films no better than assuming none. In–Zn and In–Ga–Zn oxides read 0.45 to 0.75, and no oxide of Hf or Zr could be checked. Other temperatures are nearly unchecked, and the cold values can be much lower still, as Si₃N₄'s was at 100 K.", "at_300_k_w_per_m_k": 0.574, "along_x_y_and_z_at_300_k_w_per_m_k": [0.583, 0.6, 0.538], "by_temperature_w_per_m_k": {"100 K": 0.317, "150 K": 0.412, "200 K": 0.479, "250 K": 0.531, "300 K": 0.574, "400 K": 0.642, "500 K": 0.693, "600 K": 0.731}}, "dielectric_response": {"method": "Perturbation theory in r²SCAN+rVV10 by our DFT code, on a shifted 2×2×2 mesh, with the ions' part from the harmonic modes at Γ. One soft mode can dominate that part in a cell.", "known_error": "These weren't themselves checked against measurements. In 356 oxide cells both constants were a median 2% above those of a method in VASP, whose static constant erred by about 25% against measured oxides. That one was 1.6 to 1.8 times too high for five of nine films with much La or Zr, and only 0.4 to 0.6 of the four highest measured constants, those of Nb₂O₅, SrTa₂O₆, LaLuO₃ and a bismuth borate.", "electronic_dielectric_constant": 2.31, "static_dielectric_constant": 4.03, "mean_born_charges_e": {"B": 2.26, "Ge": 3.22, "O": -1.56, "Si": 3.37}}, "run_times": ["r²SCAN+rVV10 relaxation, perturbation theory with a field and Allen–Feldman sums in our DFT code (96 atoms): 416 s on 16 vCPUs (AMD EPYC)."]}